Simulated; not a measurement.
{"formula": "CaNiAl9", "space_group": "P6_3/mmc", "property": "shifts of the vibrations at Γ with pressure", "method": {"name": "harmonic modes at Γ, from force constants by perturbation theory in r²SCAN, in cells with 2% less and more volume, with the shape and atoms relaxed", "program": "The DFT code, with our own scripts for the modes and their slopes", "known_error": "In our only test on a metal, Sb, the slope was nearly twice the measured one, while in 14 insulators without moments, half of 62 measured slopes, all under 10 cm⁻¹ per GPa, were met within 0.4."}, "notes": ["A Grüneisen parameter is −d ln ν/d ln V, and a slope is that times the frequency over the bulk modulus, both at zero pressure and 0 K.", "In our tests, two codes' Grüneisen parameters differed by up to 0.15 for lines above 170 cm⁻¹, and mostly by up to 0.4 for those from 90 to 150, and none under 90 was compared. For a line near 90 cm⁻¹ that pressure softens fast, they were −5.9 and −4.4.", "In our tests on 20 non-magnetic metals in r²SCAN, 1.5 times the k-points along each axis changed the highest line's Grüneisen parameter by 3% or less in 18, and by 10 and 14% in the other two.", "The k-points can move a metal's low modes far: in our tests a denser mesh raised one by half in one metal, and made a large imaginary one real in another."], "caution": "Some of these results are doubtful; see the notes after them.", "structure": {"cell": {"a": 7.516, "c": 7.907}, "sites": [["Ca", "2b", 0, 0, 0.25], ["Ni", "2c", "1/3", "2/3", 0.25], ["Al", "6h", 0.5229, 0.0458, 0.25], ["Al", "12k", 0.2088, 0.4176, 0.0163]], "relaxed_in": "r²SCAN", "starting_structure": "a calculated one from the Materials Project"}, "values": {"highest_mode_slope_cm-1_per_GPa": 5.6, "highest_mode_gruneisen_parameter": 1.23, "least_gruneisen_parameter_of_modes_from_50_cm-1": 0.73, "modes": [{"frequency_cm-1": 70, "symmetry": "E2g", "allowed_in": "Raman", "gruneisen_parameter": 1.9, "slope_cm-1_per_GPa": 1.6, "kinetic_energy_and_motion": "Ca 57%, Al 42%"}, {"frequency_cm-1": 97, "symmetry": "E1u", "allowed_in": "infrared", "gruneisen_parameter": 2.3, "slope_cm-1_per_GPa": 2.9, "kinetic_energy_and_motion": "Ca 77%"}, {"frequency_cm-1": 134, "symmetry": "A2u", "allowed_in": "infrared", "gruneisen_parameter": 2.3, "slope_cm-1_per_GPa": 3.8, "kinetic_energy_and_motion": "Ca 85%"}, {"frequency_cm-1": 137, "symmetry": "E2g", "allowed_in": "Raman", "gruneisen_parameter": 1.6, "slope_cm-1_per_GPa": 2.8, "kinetic_energy_and_motion": "Al 57%, Ca 38%"}, {"frequency_cm-1": 142, "symmetry": "B1u", "allowed_in": "neither Raman nor infrared", "gruneisen_parameter": 2.4, "slope_cm-1_per_GPa": 4.4, "kinetic_energy_and_motion": "Al 100%"}, {"frequency_cm-1": 150, "symmetry": "B1g", "allowed_in": "neither Raman nor infrared", "gruneisen_parameter": 1.5, "slope_cm-1_per_GPa": 2.9, "kinetic_energy_and_motion": "Ca 87%"}, {"frequency_cm-1": 162, "symmetry": "E2g", "allowed_in": "Raman", "gruneisen_parameter": 0.8, "slope_cm-1_per_GPa": 1.6, "kinetic_energy_and_motion": "Ni 57%, Al 42%"}, {"frequency_cm-1": 163, "symmetry": "A1g", "allowed_in": "Raman", "gruneisen_parameter": 1.2, "slope_cm-1_per_GPa": 2.4, "kinetic_energy_and_motion": "Al 100%"}, {"frequency_cm-1": 174, "symmetry": "E2u", "allowed_in": "neither Raman nor infrared", "gruneisen_parameter": 1.49, "slope_cm-1_per_GPa": 3.2, "kinetic_energy_and_motion": "Al 100%"}, {"frequency_cm-1": 174, "symmetry": "A2g", "allowed_in": "neither Raman nor infrared", "gruneisen_parameter": 0.73, "slope_cm-1_per_GPa": 1.6, "kinetic_energy_and_motion": "Al 100%"}, {"frequency_cm-1": 181, "symmetry": "B2g", "allowed_in": "neither Raman nor infrared", "gruneisen_parameter": 1.01, "slope_cm-1_per_GPa": 2.3, "kinetic_energy_and_motion": "Al 100%"}, {"frequency_cm-1": 181, "symmetry": "E1u", "allowed_in": "infrared", "gruneisen_parameter": 0.92, "slope_cm-1_per_GPa": 2.1, "kinetic_energy_and_motion": "Al 65%, Ni 28%"}, {"frequency_cm-1": 182, "symmetry": "B1g", "allowed_in": "neither Raman nor infrared", "gruneisen_parameter": 1.0, "slope_cm-1_per_GPa": 2.3, "kinetic_energy_and_motion": "Ni 51%, Al 41%"}, {"frequency_cm-1": 195, "symmetry": "E1g", "allowed_in": "Raman", "gruneisen_parameter": 1.08, "slope_cm-1_per_GPa": 2.7, "kinetic_energy_and_motion": "Al 100%"}, {"frequency_cm-1": 200, "symmetry": "A2g", "allowed_in": "neither Raman nor infrared", "gruneisen_parameter": 1.44, "slope_cm-1_per_GPa": 3.6, "kinetic_energy_and_motion": "Al 100%"}, {"frequency_cm-1": 205, "symmetry": "E2u", "allowed_in": "neither Raman nor infrared", "gruneisen_parameter": 1.27, "slope_cm-1_per_GPa": 3.3, "kinetic_energy_and_motion": "Al 100%"}, {"frequency_cm-1": 222, "symmetry": "B2u", "allowed_in": "neither Raman nor infrared", "gruneisen_parameter": 1.25, "slope_cm-1_per_GPa": 3.5, "kinetic_energy_and_motion": "Al 100%"}, {"frequency_cm-1": 227, "symmetry": "E2g", "allowed_in": "Raman", "gruneisen_parameter": 1.17, "slope_cm-1_per_GPa": 3.3, "kinetic_energy_and_motion": "Al 99%"}, {"frequency_cm-1": 227, "symmetry": "E1g", "allowed_in": "Raman", "gruneisen_parameter": 2.05, "slope_cm-1_per_GPa": 5.9, "kinetic_energy_and_motion": "Al 100%"}, {"frequency_cm-1": 229, "symmetry": "A2u", "allowed_in": "infrared", "gruneisen_parameter": 1.15, "slope_cm-1_per_GPa": 3.3, "kinetic_energy_and_motion": "Ni 50%, Al 47%"}, {"frequency_cm-1": 234, "symmetry": "E1u", "allowed_in": "infrared", "gruneisen_parameter": 1.6, "slope_cm-1_per_GPa": 4.7, "kinetic_energy_and_motion": "Al 95%"}, {"frequency_cm-1": 240, "symmetry": "E1u", "allowed_in": "infrared", "gruneisen_parameter": 1.29, "slope_cm-1_per_GPa": 3.9, "kinetic_energy_and_motion": "Al 71%, Ni 29%"}, {"frequency_cm-1": 243, "symmetry": "B1g", "allowed_in": "neither Raman nor infrared", "gruneisen_parameter": 1.22, "slope_cm-1_per_GPa": 3.7, "kinetic_energy_and_motion": "Al 70%, Ni 25%"}, {"frequency_cm-1": 247, "symmetry": "E2g", "allowed_in": "Raman", "gruneisen_parameter": 1.12, "slope_cm-1_per_GPa": 3.5, "kinetic_energy_and_motion": "Al 78%, Ni 20%"}, {"frequency_cm-1": 255, "symmetry": "E1g", "allowed_in": "Raman", "gruneisen_parameter": 1.39, "slope_cm-1_per_GPa": 4.5, "kinetic_energy_and_motion": "Al 100%"}, {"frequency_cm-1": 266, "symmetry": "B2u", "allowed_in": "neither Raman nor infrared", "gruneisen_parameter": 1.35, "slope_cm-1_per_GPa": 4.5, "kinetic_energy_and_motion": "Al 100%"}, {"frequency_cm-1": 269, "symmetry": "E1u", "allowed_in": "infrared", "gruneisen_parameter": 1.31, "slope_cm-1_per_GPa": 4.4, "kinetic_energy_and_motion": "Al 97%"}, {"frequency_cm-1": 286, "symmetry": "E2u", "allowed_in": "neither Raman nor infrared", "gruneisen_parameter": 1.88, "slope_cm-1_per_GPa": 6.8, "kinetic_energy_and_motion": "Al 100%"}, {"frequency_cm-1": 303, "symmetry": "A1u", "allowed_in": "neither Raman nor infrared", "gruneisen_parameter": 2.2, "slope_cm-1_per_GPa": 8.4, "kinetic_energy_and_motion": "Al 100%"}, {"frequency_cm-1": 308, "symmetry": "E2u", "allowed_in": "neither Raman nor infrared", "gruneisen_parameter": 1.4, "slope_cm-1_per_GPa": 5.5, "kinetic_energy_and_motion": "Al 100%"}, {"frequency_cm-1": 309, "symmetry": "A2u", "allowed_in": "infrared", "gruneisen_parameter": 1.39, "slope_cm-1_per_GPa": 5.4, "kinetic_energy_and_motion": "Al 85%, Ni 15%"}, {"frequency_cm-1": 312, "symmetry": "E1u", "allowed_in": "infrared", "gruneisen_parameter": 1.59, "slope_cm-1_per_GPa": 6.2, "kinetic_energy_and_motion": "Al 88%"}, {"frequency_cm-1": 312, "symmetry": "E2g", "allowed_in": "Raman", "gruneisen_parameter": 1.66, "slope_cm-1_per_GPa": 6.5, "kinetic_energy_and_motion": "Al 91%"}, {"frequency_cm-1": 314, "symmetry": "B2u", "allowed_in": "neither Raman nor infrared", "gruneisen_parameter": 1.16, "slope_cm-1_per_GPa": 4.6, "kinetic_energy_and_motion": "Al 100%"}, {"frequency_cm-1": 316, "symmetry": "B1g", "allowed_in": "neither Raman nor infrared", "gruneisen_parameter": 1.48, "slope_cm-1_per_GPa": 5.9, "kinetic_energy_and_motion": "Al 95%"}, {"frequency_cm-1": 317, "symmetry": "E2g", "allowed_in": "Raman", "gruneisen_parameter": 1.57, "slope_cm-1_per_GPa": 6.2, "kinetic_energy_and_motion": "Al 92%"}, {"frequency_cm-1": 319, "symmetry": "A1g", "allowed_in": "Raman", "gruneisen_parameter": 1.38, "slope_cm-1_per_GPa": 5.5, "kinetic_energy_and_motion": "Al 100%"}, {"frequency_cm-1": 323, "symmetry": "B1u", "allowed_in": "neither Raman nor infrared", "gruneisen_parameter": 1.97, "slope_cm-1_per_GPa": 8.0, "kinetic_energy_and_motion": "Al 100%"}, {"frequency_cm-1": 345, "symmetry": "B1g", "allowed_in": "neither Raman nor infrared", "gruneisen_parameter": 1.63, "slope_cm-1_per_GPa": 7.1, "kinetic_energy_and_motion": "Al 82%, Ni 17%"}, {"frequency_cm-1": 347, "symmetry": "A2u", "allowed_in": "infrared", "gruneisen_parameter": 1.49, "slope_cm-1_per_GPa": 6.5, "kinetic_energy_and_motion": "Al 90%"}, {"frequency_cm-1": 357, "symmetry": "E1g", "allowed_in": "Raman", "gruneisen_parameter": 1.56, "slope_cm-1_per_GPa": 7.0, "kinetic_energy_and_motion": "Al 100%"}, {"frequency_cm-1": 363, "symmetry": "A1g", "allowed_in": "Raman", "gruneisen_parameter": 1.23, "slope_cm-1_per_GPa": 5.6, "kinetic_energy_and_motion": "Al 100%"}], "bulk_modulus_GPa": 79, "percent_change_of_axes_for_1_percent_of_volume": {"a": 0.38, "c": 0.23}}, "ground_state": {"method": "r²SCAN", "program": "dft", "energy_above_hull_meV_per_atom": 2, "magnetic_order": "none"}, "notes_on_the_results": {"notes": ["If it's really a metal, free electrons largely hide the infrared lines.", "A separate calculation of its harmonic spectrum, by frozen waves, found no imaginary mode at its own wavevectors."]}, "run_times": {"this_property": ["r²SCAN relaxation in a fixed cell, 5 runs (22 atoms, 7×7×7 k-mesh): from 13 s (1 step) to 24 s (4 steps) on 16 vCPUs (AMD EPYC), summing to 91 s.", "r²SCAN DFPT Γ-point phonons with their ground state, 3 runs (22 atoms, 7×7×7 k-mesh): 24 to 28 min each on 16 vCPUs (AMD EPYC), summing to 77 min.", "Together these used 21 vCPU-hours."]}}